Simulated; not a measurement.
{"molecule": "CoEt(CO)3", "what": "How tricarbonyl(ethyl)cobalt ionises, takes up an electron and breaks into ions, in the gas", "formula": "C5H5CoO3", "ligands": {"Et": "ethyl", "CO": "carbonyl"}, "about": "Each species is calculated as one molecule in vacuum, in its lowest form found. Molecules are chosen to fill series, and some have never been made.", "note": "CoEt(CO)3 has 1 further Co–H contact at a bonding distance (1.76 Å).", "series": ["The ions of Co(CO)3X, in the gas", "Ions by the loss of X from Co(CO)3X, in the gas", "Ions by the loss of CO from Co(CO)3X, in the gas"], "method": {"program": "PySCF 2.15.1, with density fitting. Our own code converges most of its orbitals, by direct minimisation, moves the atoms, and does some of its sums in a faster order.", "structures": "Relaxed in ωB97X-D3(BJ) and def2-TZVP (def2-SVP on C and H past 12 atoms), with core potentials beyond Kr, and with diffuse s and p functions for an anion. Differences of its forces gave the harmonic vibrations. Hirshfeld's charges and spins rest on spherical, spin-restricted Hartree–Fock atoms in their ground configurations, with fractional fillings.", "search": "A neutral's shapes, conformers and spins were searched with the learned potential OrbMol-v2, and then with DFT. Each ion was relaxed in its likely spins, first in def2-SVP, from the neutral's structure, from forms that the potential proposed and, with up to 8 atoms, from stretched and bent ones. It's the lowest form that any start reached, even if its bonds changed. Other isomers weren't searched for, and may lie lower.", "energies": "Differences of single points on those structures, with all electrons and scalar relativity (X2C), in x2c-TZVPPall with diffuse s, p and d functions (on H, x2c-TZVPall with a diffuse s). Each electronic state is the lowest found in ωB97X-D3(BJ), and the other methods start from it. Open shells are unrestricted, and so is a singlet where that was found to lower it. The main method is ωB97M-V, whose VV10 term is added after convergence, and B2GP-PLYP is a double hybrid. Each species has the spin that is lowest in ωB97M-V, unless all three other functionals put another lower. PBE0, and r²SCAN more so, tend to spread a hole or an extra electron too widely, which makes such ions too stable. An anion counts only if it holds its electron, in ωB97M-V and at its own structure, since the energy of one that doesn't depends on the basis.", "shared_terms": "Every method's value includes the same spin–orbit shift, from two-component X2C with Boettger's screening, in a split-valence basis, with 30% exact and 70% non-collinear Slater exchange, whose spin part is scaled where a transition metal's spin would otherwise change. In tests that scaling itself lowered a state by up to 0.14 eV (2% of an ionisation energy), and which states had it isn't recorded. The shift can also miss much of a degenerate level's lowering, which matters most in small radicals of heavy metals. Adiabatic values and thresholds are for 0 K, with the same unscaled zero-point energies. Vertical ones have none. An affinity is positive where the anion lies below the neutral.", "neutrals_whose_search_was_refined_in_PBE0-D3(BJ)_in_dft": ["CoEt(CO)3", "Co(CO)3", "C2H5", "CO"]}, "checks_against_measurements": ["On 24 measured vertical ionisation energies of transition metals' compounds (d⁰ and d¹⁰ halides and oxides, metallocenes and two carbonyls), ωB97M-V is off by a mean of 0.22 eV (2.3%), which passes the limit of 5% that was set beforehand, as do its trends. It had no case like this one, so this counts as unchecked.", "On 23 measured adiabatic ionisation energies of transition metals' compounds (small oxides, carbonyls, Cp compounds and three monofluorides), ωB97M-V is off by a mean of 0.22 eV (2.9%), which passes the limit of 5% that was set beforehand, as do its trends. It had no case like this one, so this counts as unchecked.", "On 36 measured adiabatic electron affinities of transition metals' compounds (mostly oxides and carbonyls, with only two halides), ωB97M-V is off by a mean of 0.20 eV (9.8%), which passes the limit of 12% that was set beforehand, as do its trends. It had no case like this one, so this counts as unchecked.", "On 14 measured vertical detachment energies (two thirds of them of metal halides' closed-shell anions), ωB97M-V is off by a mean of 0.13 eV (2.7%), but that is too few to judge. It gave no value for 1 more. Its mean signed error is -2.0%, and its largest is 0.22 eV. Its differences between related molecules are 17% off, and 5 of the 5 that are clearly not zero have the right sign. The other methods' mean errors are PBE0-D3(BJ) 11.1% on 14, r²SCAN-D4 15.0% on 14, B2GP-PLYP-D3(BJ) 5.4% on 14, CCSD(T) 1.2% on 14.", "On 16 measured thresholds of dissociative ionisation (of halomethanes, three hydrides and three carbonyls), ωB97M-V is off by a mean of 0.25 eV (2.1%), which passes the limit of 3% that was set beforehand, as do its trends. It had no case like this one, so this counts as unchecked.", "Vertical affinities and the other thresholds have no check of their own."], "check_of_the_search": "120 of these molecules, of up to 25 atoms, were drawn at random and calculated again from other starts, with twice the search. Of 63 main-group ones, 59 kept their ionisation energies and adiabatic affinity within 0.05 eV (about 0.5% of an ionisation energy), and in 1 a value changed by over 0.2 eV or only one search found the ion. Of 57 with a transition metal, 54 kept their ionisation energies and adiabatic affinity within 0.05 eV (about 0.5% of an ionisation energy), and in none a value changed by over 0.2 eV or only one search found the ion.", "check_in_a_second_code": "Psi4 1.11 repeated ωB97M-V's single points for 56 small molecules drawn at random, from its own first guess and with no search for the electronic state. Of 99 adiabatic ionisation energies and affinities, 88 agree within 0.02 eV (about 0.2% of an ionisation energy, or 1% of an affinity), and 9 differ by over 0.1 eV. In 8 of those Psi4's total energies are the higher, as they would be if it stopped in a higher state. The median difference is 0.3 meV. ", "doubts": ["Some of these results are doubtful; see the notes after them."], "ionisation": {"vertical_ionisation_energy": {"eV": {"ωB97M-V": 7.57, "PBE0-D3(BJ)": 7.67, "r²SCAN-D4": 7.99, "B2GP-PLYP-D3(BJ)": 9.03}, "agreement": "They agree on its sign, and span 1.46 eV (19% of ωB97M-V's).", "of_which_eV": {"spin–orbit": 0.0}}, "adiabatic_ionisation_energy": {"eV": {"ωB97M-V": 6.8, "PBE0-D3(BJ)": 7.05, "r²SCAN-D4": 7.54, "B2GP-PLYP-D3(BJ)": 8.62}, "agreement": "They agree on its sign, and span 1.82 eV (27% of ωB97M-V's).", "of_which_eV": {"zero-point": -0.03, "spin–orbit": 0.0}}, "the_ion's_relaxation_from_the_neutral's_structure_in_ωB97M-V_eV": -0.74, "the_orbital_that_is_emptied_in_ωB97M-V": {"percent_on": {"Co 3d": 75, "C 2p": 10, "O 2p": 6, "C 2s": 5}, "rms_radius_Å": 1.3, "without_that_electron_it_is_a": "doublet"}}, "attachment": {"adiabatic_electron_affinity": {"the_ion_is": "rearranged", "eV": {"ωB97M-V": 1.22, "PBE0-D3(BJ)": 1.37, "r²SCAN-D4": 1.5, "B2GP-PLYP-D3(BJ)": -0.4}, "agreement": "They disagree on its sign, and span 1.90 eV (156% of ωB97M-V's).", "of_which_eV": {"zero-point": 0.06, "spin–orbit": 0.0}}, "anion's_vertical_detachment_energy": {"the_ion_is": "rearranged", "eV": {"ωB97M-V": 2.3, "PBE0-D3(BJ)": 2.45, "r²SCAN-D4": 2.49, "B2GP-PLYP-D3(BJ)": 2.26}, "agreement": "They agree on its sign, and span 0.23 eV (10% of ωB97M-V's).", "of_which_eV": {"spin–orbit": 0.0}}, "the_extra_electron's_orbital_in_the_relaxed_anion_in_ωB97M-V": {"percent_on": {"C 2p": 44, "Co 3d": 29, "O 2p": 11, "Co 4s": 5, "beyond the free atoms' filled and partly filled shells": 5}, "rms_radius_Å": 1.9, "without_that_electron_it_is_a": "singlet"}, "notes": ["At the neutral's structure, CoEt(CO)3⁻ isn't bound in these calculations, so no vertical affinity is given.", "CoEt(CO)3⁻ has 1 stretched or broken Co–H bond (3.26 Å).", "A spectrum is unlikely to show the adiabatic value, since that form is so unlike the neutral, and a barrier may lie between them."]}, "breaking": {"a_threshold_is": "The least energy that an electron has to bring, for two parts at rest in their lowest forms. An ion can appear later than that, since no barrier or rate of breaking is calculated, and attachment happens only at the molecule's resonances, which aren't calculated either. A negative threshold means that the step gives out energy. To break a bond into neutrals or an ion pair, an electron usually has to excite the molecule first, which can take several eV more than the energy given. Only the breaks that are listed were calculated, and another, such as one within a ligand or the loss of H2 or HX, may need less.", "breaks": [{"parts": [{"species": "Co(CO)3", "name": "tricarbonylcobalt", "spins": {"Co(CO)3": "doublet", "Co(CO)3⁺": "triplet", "Co(CO)3⁻": "singlet"}, "in_ωB97M-V_eV": {"adiabatic ionisation energy": 6.86, "adiabatic electron affinity": 1.27}}, {"species": "C2H5", "name": "ethyl radical", "spins": {"C2H5": "doublet", "C2H5⁺": "singlet", "C2H5⁻": "singlet"}, "in_ωB97M-V_eV": {"adiabatic ionisation energy": 7.99, "adiabatic electron affinity": -0.24}}], "thresholds": [{"bond dissociation energy at 0 K": "CoEt(CO)3 → Co(CO)3 + C2H5", "eV": {"ωB97M-V": 1.67, "PBE0-D3(BJ)": 1.64, "r²SCAN-D4": 1.95, "B2GP-PLYP-D3(BJ)": 3.49}, "agreement": "They agree on its sign, and span 1.85 eV (111% of ωB97M-V's).", "of_which_eV": {"zero-point": -0.21, "spin–orbit": 0.0}}, {"dissociative ionisation": "e⁻ + CoEt(CO)3 → Co(CO)3⁺ + C2H5 + 2 e⁻", "eV": {"ωB97M-V": 8.53, "PBE0-D3(BJ)": 8.86, "r²SCAN-D4": 9.76, "B2GP-PLYP-D3(BJ)": 10.48}, "agreement": "They agree on its sign, and span 1.95 eV (23% of ωB97M-V's).", "of_which_eV": {"zero-point": -0.23, "spin–orbit": 0.0}, "dissociation_energy_of_CoEt(CO)3⁺_into_these_in_ωB97M-V_eV": 1.73}, {"dissociative ionisation": "e⁻ + CoEt(CO)3 → Co(CO)3 + C2H5⁺ + 2 e⁻", "eV": {"ωB97M-V": 9.67, "PBE0-D3(BJ)": 9.81, "r²SCAN-D4": 10.24, "B2GP-PLYP-D3(BJ)": 11.58}, "agreement": "They agree on its sign, and span 1.91 eV (20% of ωB97M-V's).", "of_which_eV": {"zero-point": -0.17, "spin–orbit": 0.0}, "dissociation_energy_of_CoEt(CO)3⁺_into_these_in_ωB97M-V_eV": 2.87}, {"dissociative attachment": "e⁻ + CoEt(CO)3 → Co(CO)3⁻ + C2H5", "eV": {"ωB97M-V": 0.4, "PBE0-D3(BJ)": 0.12, "r²SCAN-D4": -0.16, "B2GP-PLYP-D3(BJ)": -1.48}, "agreement": "They disagree on its sign, and span 1.88 eV (470% of ωB97M-V's).", "of_which_eV": {"zero-point": -0.21, "spin–orbit": 0.0}, "dissociation_energy_of_CoEt(CO)3⁻_into_these_in_ωB97M-V_eV": 1.62}, {"dissociative attachment": "e⁻ + CoEt(CO)3 → Co(CO)3 + C2H5⁻", "eV": {"ωB97M-V": 1.92, "PBE0-D3(BJ)": 2.03, "r²SCAN-D4": 2.39, "B2GP-PLYP-D3(BJ)": 3.83}, "agreement": "They agree on its sign, and span 1.91 eV (99% of ωB97M-V's).", "of_which_eV": {"zero-point": -0.25, "spin–orbit": 0.0}, "dissociation_energy_of_CoEt(CO)3⁻_into_these_in_ωB97M-V_eV": 3.14}, {"ion pair": "e⁻ + CoEt(CO)3 → Co(CO)3⁻ + C2H5⁺ + e⁻", "eV": {"ωB97M-V": 8.4, "PBE0-D3(BJ)": 8.28, "r²SCAN-D4": 8.12, "B2GP-PLYP-D3(BJ)": 6.61}, "agreement": "They agree on its sign, and span 1.79 eV (21% of ωB97M-V's).", "of_which_eV": {"zero-point": -0.17, "spin–orbit": 0.0}}]}, {"parts": [{"species": "CoEt(CO)2", "name": "dicarbonyl(ethyl)cobalt", "spins": {"CoEt(CO)2": "singlet", "CoEt(CO)2⁺": "doublet", "CoEt(CO)2⁻": "doublet"}, "in_ωB97M-V_eV": {"adiabatic ionisation energy": 6.61, "adiabatic electron affinity, to CoEt(CO)2⁻ (rearranged)": 0.92}, "notes": ["CoEt(CO)2 has 1 further Co–H contact at a bonding distance (1.67 Å).", "CoEt(CO)2⁻ has 1 stretched or broken Co–H bond (3.27 Å)."]}, {"species": "CO", "name": "carbon monoxide", "spins": {"CO": "singlet", "CO⁺": "doublet"}, "in_ωB97M-V_eV": {"adiabatic ionisation energy": 14.21}, "notes": ["No form of CO⁻ was found that holds its electron and lies less than 1 eV above CO, in ωB97X-D3(BJ) and without zero-point energy."]}], "thresholds": [{"bond dissociation energy at 0 K": "CoEt(CO)3 → CoEt(CO)2 + CO", "eV": {"ωB97M-V": 0.94, "PBE0-D3(BJ)": 1.13, "r²SCAN-D4": 1.42, "B2GP-PLYP-D3(BJ)": 1.53}, "agreement": "They agree on its sign, and span 0.59 eV (63% of ωB97M-V's).", "of_which_eV": {"zero-point": -0.11, "spin–orbit": 0.0}}, {"dissociative ionisation": "e⁻ + CoEt(CO)3 → CoEt(CO)2⁺ + CO + 2 e⁻", "eV": {"ωB97M-V": 7.55, "PBE0-D3(BJ)": 7.94, "r²SCAN-D4": 8.67, "B2GP-PLYP-D3(BJ)": 9.57}, "agreement": "They agree on its sign, and span 2.02 eV (27% of ωB97M-V's).", "of_which_eV": {"zero-point": -0.12, "spin–orbit": 0.0}, "dissociation_energy_of_CoEt(CO)3⁺_into_these_in_ωB97M-V_eV": 0.75}, {"dissociative ionisation": "e⁻ + CoEt(CO)3 → CoEt(CO)2 + CO⁺ + 2 e⁻", "eV": {"ωB97M-V": 15.16, "PBE0-D3(BJ)": 15.11, "r²SCAN-D4": 15.25, "B2GP-PLYP-D3(BJ)": 15.55}, "agreement": "They agree on its sign, and span 0.44 eV (3% of ωB97M-V's).", "of_which_eV": {"zero-point": -0.1, "spin–orbit": 0.0}, "dissociation_energy_of_CoEt(CO)3⁺_into_these_in_ωB97M-V_eV": 8.36}, {"dissociative attachment": "e⁻ + CoEt(CO)3 → CoEt(CO)2⁻ (rearranged) + CO", "eV": {"ωB97M-V": 0.03, "PBE0-D3(BJ)": 0.13, "r²SCAN-D4": 0.46, "B2GP-PLYP-D3(BJ)": 2.12}, "agreement": "They leave its sign open, as one is within 0.05 eV of zero, and span 2.09 eV.", "of_which_eV": {"zero-point": -0.22, "spin–orbit": 0.0}, "dissociation_energy_of_CoEt(CO)3⁻_into_these_in_ωB97M-V_eV": 1.25}, {"ion pair": "e⁻ + CoEt(CO)3 → CoEt(CO)2⁻ (rearranged) + CO⁺ + e⁻", "eV": {"ωB97M-V": 14.24, "PBE0-D3(BJ)": 14.11, "r²SCAN-D4": 14.29, "B2GP-PLYP-D3(BJ)": 16.15}, "agreement": "They agree on its sign, and span 2.04 eV (14% of ωB97M-V's).", "of_which_eV": {"zero-point": -0.22, "spin–orbit": 0.0}}]}], "notes": ["In ωB97M-V the lowest dissociative ionisation here is e⁻ + CoEt(CO)3 → CoEt(CO)2⁺ + CO + 2 e⁻, at 7.55 eV. It's the lowest in the other methods too.", "In ωB97M-V the lowest dissociative attachment here is e⁻ + CoEt(CO)3 → CoEt(CO)2⁻ (rearranged) + CO, at 0.03 eV. Another is lower in PBE0-D3(BJ), r²SCAN-D4 and B2GP-PLYP-D3(BJ).", "Of the thresholds given, the lowest whose ion keeps its own bonds is e⁻ + CoEt(CO)3 → Co(CO)3⁻ + C2H5, at 0.40 eV."]}, "structures": [{"species": "CoEt(CO)3", "spin": "singlet", "in_ωB97X-D3(BJ)": {"parts": [{"part": "Co", "count": 1, "Hirshfeld_charge_e": -0.03}, {"part": "Et", "count": 1, "distances_Å": {"Co–C": 1.953}, "Hirshfeld_charge_e": 0.04}, {"part": "CO", "count": 2, "distances_Å": {"Co–C": 1.786}, "Hirshfeld_charge_e": -0.01}, {"part": "CO", "count": 1, "distances_Å": {"Co–C": 1.797}, "Hirshfeld_charge_e": 0.02}], "angles_degrees": {"C–Co–C": [90, 98, 123, 164]}, "zero_point_energy_eV": 2.473, "atoms_Å": "Co 0.000 0.000 0.000; C -0.314 -1.284 1.778; C -1.418 -0.396 1.284; H -0.532 -2.358 1.713; H 0.650 -1.189 1.125; H 0.060 -1.030 2.779; H -1.712 0.406 1.971; H -2.303 -0.920 0.908; C 0.003 1.704 0.535; O -0.074 2.805 0.832; C 1.554 0.026 -0.903; O 2.537 0.045 -1.479; C -1.033 -0.613 -1.321; O -1.743 -0.927 -2.159"}}, {"species": "CoEt(CO)3⁺", "spin": "doublet", "⟨S²⟩_in_ωB97M-V": 0.81, "spins_relaxed": ["doublet", "quartet"], "starts_relaxed": {"by the learned potential": 48, "by DFT": 5}, "in_ωB97X-D3(BJ)": {"parts": [{"part": "Co", "count": 1, "Hirshfeld_charge_e": 0.15, "Hirshfeld_spin": 1.08}, {"part": "Et", "count": 1, "distances_Å": {"Co–C": 1.952}, "Hirshfeld_charge_e": 0.28, "Hirshfeld_spin": -0.12}, {"part": "CO", "count": 1, "distances_Å": {"Co–C": 1.861}, "Hirshfeld_charge_e": 0.19, "Hirshfeld_spin": 0.0}, {"part": "CO", "count": 1, "distances_Å": {"Co–C": 1.918}, "Hirshfeld_charge_e": 0.19, "Hirshfeld_spin": 0.0}, {"part": "CO", "count": 1, "distances_Å": {"Co–C": 1.989}, "Hirshfeld_charge_e": 0.19, "Hirshfeld_spin": 0.03}], "angles_degrees": {"C–Co–C": [90, 97, 99, 101, 161]}, "zero_point_energy_eV": 2.444, "atoms_Å": "Co 0.000 0.000 0.000; C -0.508 -1.521 1.492; C -1.326 -0.292 1.403; H -1.032 -2.452 1.239; H 0.354 -1.546 0.674; H 0.085 -1.625 2.411; H -1.216 0.433 2.219; H -2.364 -0.391 1.066; C -0.485 1.794 -0.094; O -0.824 2.866 -0.144; C 1.677 0.008 -0.932; O 2.658 0.023 -1.478; C -1.101 -0.699 -1.502; O -1.771 -1.073 -2.322"}}, {"species": "CoEt(CO)3⁻", "spin": "doublet", "⟨S²⟩_in_ωB97M-V": 0.79, "starts_relaxed": {"by the learned potential": 24, "by DFT": 3}, "in_ωB97X-D3(BJ)": {"parts": [{"part": "Co", "count": 1, "Hirshfeld_charge_e": -0.11, "Hirshfeld_spin": 0.83}, {"part": "Et", "count": 1, "distances_Å": {"Co–C": 2.072}, "Hirshfeld_charge_e": -0.3, "Hirshfeld_spin": -0.01}, {"part": "CO", "count": 3, "distances_Å": {"Co–C": 1.775}, "Hirshfeld_charge_e": -0.2, "Hirshfeld_spin": 0.06}], "angles_degrees": {"C–Co–C": [90, 91, 119, 122]}, "zero_point_energy_eV": 2.412, "atoms_Å": "Co 0.000 0.000 0.000; C 2.718 1.261 0.630; C 2.048 -0.077 0.307; H 2.568 1.996 -0.181; H 3.815 1.175 0.786; H 2.299 1.714 1.546; H 2.251 -0.790 1.128; H 2.520 -0.509 -0.596; C -0.251 0.608 1.649; O -0.252 0.982 2.747; C 0.220 1.093 -1.381; O 0.526 1.783 -2.263; C -0.032 -1.752 -0.287; O 0.115 -2.891 -0.448"}}], "notes_on_the_results": {"doubts": ["ωB97M-V lies 0.39 eV outside the other functionals' range for e⁻ + CoEt(CO)3 → CoEt(CO)2⁺ + CO + 2 e⁻ (and over 0.3 eV for 1 more threshold), so the main value is unsure. In smaller compounds of transition metals where it did so, CCSD(T) usually lay towards the others.", "The double hybrid lies 1.86 eV outside the other functionals' range for e⁻ + CoEt(CO)3 → CoEt(CO)2⁻ (rearranged) + CO⁺ + e⁻ (and over 0.6 eV for the vertical ionisation energy, the adiabatic ionisation energy, the adiabatic electron affinity and 8 more thresholds). Either side may be wrong, as where one determinant describes a species badly.", "In the reference determinant of B2GP-PLYP-D3(BJ), CoEt(CO)3⁺ is a mixture of spins (⟨S²⟩ is 1.19, against 0.75 for a pure doublet), which makes B2GP-PLYP-D3(BJ) less sure.", "In the reference determinant of B2GP-PLYP-D3(BJ), CoEt(CO)3⁻ is a mixture of spins (⟨S²⟩ is 1.51, against 0.75 for a pure doublet), which makes B2GP-PLYP-D3(BJ) less sure.", "In the reference determinant of B2GP-PLYP-D3(BJ), Co(CO)3 is a mixture of spins (⟨S²⟩ is 1.42, against 0.75 for a pure doublet), which makes B2GP-PLYP-D3(BJ) less sure.", "In the reference determinant of B2GP-PLYP-D3(BJ), CoEt(CO)2⁺ is a mixture of spins (⟨S²⟩ is 1.10, against 0.75 for a pure doublet), which makes B2GP-PLYP-D3(BJ) less sure.", "In ωB97M-V, CoEt(CO)2⁻ is a mixture of spins (⟨S²⟩ is 1.12, against 0.75 for a pure doublet), and no energy is corrected for that.", "In the reference determinant of B2GP-PLYP-D3(BJ), CoEt(CO)3⁺ at the neutral's structure is a mixture of spins (⟨S²⟩ is 1.06, against 0.75 for a pure doublet), which makes B2GP-PLYP-D3(BJ) less sure.", "In the reference determinant of B2GP-PLYP-D3(BJ), CoEt(CO)3 at the anion's structure is a mixture of spins (⟨S²⟩ is 1.24, against 0.00 for a pure singlet), which makes B2GP-PLYP-D3(BJ) less sure."]}, "run_times": ["ωB97X-D3(BJ) relaxations of a neutral species, with its vibrations, and its single points in four functionals and with spin–orbit coupling, and its ions at that structure, its Hartree–Fock orbitals and its dipole in small fields, in PySCF, 3 runs (7 to 14 atoms): 989 to 1,834 s each on 8 vCPUs (AMD EPYC).", "search over the ions' shapes, conformers and spins, with the learned potential OrbMol-v2, 4 runs (7 to 14 atoms): 33 to 94 s each on 4 vCPUs (AMD EPYC, Intel Xeon).", "ωB97X-D3(BJ) relaxations of a cation, with its vibrations, and its single points in four functionals and with spin–orbit coupling, in PySCF, 3 runs (7 to 14 atoms): 854 to 2,432 s each on 8 vCPUs (AMD EPYC, Intel Xeon).", "ωB97X-D3(BJ) relaxations of an anion, with its vibrations, and its single points in four functionals and with spin–orbit coupling, in PySCF, 3 runs (7 to 14 atoms): 1,098 to 3,051 s each on 8 vCPUs (AMD EPYC).", "ωB97X-D3(BJ) relaxations of a neutral species, with its vibrations, and its single points in four functionals and with spin–orbit coupling, and its ions at that structure, its Hartree–Fock orbitals and its dipole in small fields, in PySCF, 2 runs (2 to 7 atoms): 21 to 108 s each on 4 vCPUs (AMD EPYC).", "ωB97X-D3(BJ) relaxations of a cation, with its vibrations, and its single points in four functionals and with spin–orbit coupling, in PySCF, 2 runs (2 to 7 atoms): 26 to 83 s each on 4 vCPUs (AMD EPYC).", "ωB97X-D3(BJ) relaxations of an anion, with its vibrations, and its single points in four functionals and with spin–orbit coupling, in PySCF (7 atoms): 101 s on 4 vCPUs (Intel Xeon).", "search over shapes, conformers and spins, with the learned potential OrbMol-v2 (12 atoms): 54 s on 4 vCPUs (AMD EPYC).", "ωB97X-D3(BJ) relaxations of an anion, in PySCF (2 atoms): 14 s on 4 vCPUs (AMD EPYC).", "a repeat of two charges' ωB97M-V single points, for the orbital between them, in PySCF (14 atoms): 143 s on 8 vCPUs (Intel Xeon)."]}